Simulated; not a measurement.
{"formula": "Li3Ta12O31", "space_group": "Pm", "property": "relaxed structure and formation energy", "method": {"name": "r²SCAN", "program": "dft", "known_error": "On oxides and halides in our tests, it missed measured formation enthalpies by 0.07 eV per atom and volumes by 1% on average. Its competing phases and elements may have used any of our builds. Put on one zero, their energies agreed within 0.13 meV per atom in nine of ten, but about one magnetic run in fifty ended in another state."}, "notes": ["The values with spin–orbit coupling rest on a further run, with no atom moved. All the others leave it out.", "The hull is built from a list of measured and predicted phases of these elements, in the same method. Most of those were relaxed by a learned potential and then loosely by DFT, which in a few left the potential's cell as it was.", "In our tests the cohesive energies of 22 transition metals missed by 0.4 eV per atom on average, and a compound carries its elements' errors in proportion.", "A label such as Li1 counts that element's sites, in the structure's order.", "The formation energy is relative to bcc Li, bcc Ta and O₂ molecules."], "caution": "Some of these results are doubtful; see the notes after them.", "values": {"formation_energy_eV_per_atom": -2.979, "energy_above_hull_meV_per_atom": 60, "cohesive_energy_eV_per_atom": 7.07, "band_gap_eV": 0.0, "states_at_fermi_level_per_eV_per_atom": 0.009, "unenhanced_sommerfeld_coefficient_mJ_per_K2_per_mol_of_atoms": 0.02, "density_g_per_cm3": 7.58, "volume_Å3_per_atom": 12.79, "magnetic_order": "none", "formation_energy_with_spin_orbit_eV_per_atom": -2.975, "band_gap_with_spin_orbit_eV": 0.0, "states_at_fermi_level_with_spin_orbit_per_eV_per_atom": 0.009, "dimensions_of_bonding": 3, "is_polar": true, "nearest_neighbours_Å": {"Ta–O": 1.87, "Li–O": 1.91}, "neighbours": {"Li1 and Li3": "4 O at 1.98 to 2.01 Å [LiO₄, all to one side, with angles of 83 to 154°]", "Li2": "4 O (1 at 1.91, 1 at 1.94 and 2 at 1.98 Å) [LiO₄, all to one side, with angles of 86, 140 and 155°]", "Ta1, Ta5, Ta6, Ta8, Ta10, Ta11 and Ta12": "6 O at 1.88 to 2.15 Å [TaO₆ octahedron, uneven bonds, angles 70 to 109°]", "Ta2 and Ta3": "6 O at 1.87 to 2.20 Å [TaO₆ octahedron, uneven bonds, angles 69 to 109°]", "Ta4 and Ta9": "7 O at 1.94 to 2.16 Å [TaO₇ pentagonal bipyramid]", "Ta7": "4 O at 1.88 to 1.99 Å [TaO₄ square, angles 78 to 104°]", "O1, O2, O7, O10, O11 and O22": "2 Ta at 1.94 to 1.95 Å and 1 Li at 1.91 to 2.01 Å", "O3, O4, O5, O6, O8, O9 and O12": "2 Ta at 1.88 to 1.96 Å (156 to 179° apart)", "O13": "2 Li at 1.98 Å and 2 Ta at 2.01 and 2.08 Å", "O14, O15, O21, O24, O25, O30 and O31": "3 Ta at 1.95 to 2.20 Å", "O16, O18, O19, O27 and O28": "2 Ta at 1.87 to 1.94 Å (148 to 153° apart)", "O17 and O29": "2 Ta at 1.95 to 2.03 Å and 2 Li at 1.99 Å", "O20 and O23": "3 Ta at 1.95 to 2.16 Å", "O26": "3 Ta (1 at 1.97, 1 at 2.05 and 1 at 2.12 Å)"}, "shortest_distances_of_other_pairs_Å": {"Li–Ta": 2.85, "Ta–Ta": 3.24, "Li–Li": 3.87}, "lowest_mixture_of_other_formulas": [{"formula": "LiTa3O8", "space_group": "C2/c", "share_of_atoms": 0.73, "formation_energy_eV_per_atom": -3.04, "structure_is_from": "the Materials Project"}, {"formula": "Ta2O5", "space_group": "C2/c", "share_of_atoms": 0.213, "formation_energy_eV_per_atom": -3.09, "structure_is_by_analogy": true}, {"formula": "LiTa4O8", "space_group": "Cm", "share_of_atoms": 0.057, "formation_energy_eV_per_atom": -2.836, "structure_is_by_analogy": true}], "energy_above_that_mixture_meV_per_atom": 60}, "structure": {"cell": {"a": 9.002, "b": 3.871, "c": 16.89, "beta": 90.16}, "sites": [["Li", "1a", 0, 0, 0], ["Li", "1a", 0.1848, 0, 0.6062], ["Li", "1a", 0.3103, 0, 0.2753], ["Ta", "1b", 0.2026, 0.5, 0.3894], ["Ta", "1b", 0.3437, 0.5, 0.6963], ["Ta", "1b", 0.3394, 0.5, 0.0792], ["Ta", "1b", 0.4687, 0.5, 0.889], ["Ta", "1b", 0.5459, 0.5, 0.5056], ["Ta", "1b", 0.5528, 0.5, 0.2679], ["Ta", "1b", 0.7561, 0.5, 0.771], ["Ta", "1b", 0.7574, 0.5, 1.0092], ["Ta", "1b", 0.8368, 0.5, 0.3864], ["Ta", "1b", 0.952, 0.5, 0.5753], ["Ta", "1b", 0.9687, 0.5, 0.1982], ["Ta", "1b", 1.1066, 0.5, 0.8857], ["O", "1a", 0.2041, 0, 0.378], ["O", "1a", 0.3183, 0, 0.6964], ["O", "1a", 0.326, 0, 0.0715], ["O", "1a", 0.4711, 0, 0.8835], ["O", "1a", 0.5581, 0, 0.5089], ["O", "1b", 0.8121, 0.5, 0.664], ["O", "1a", 0.7772, 0, 1.001], ["O", "1a", 0.8437, 0, 0.39], ["O", "1a", 0.9791, 0, 0.1988], ["O", "1a", 0.977, 0, 0.5822], ["O", "1a", 1.0989, 0, 0.8937], ["O", "1b", 0.1564, 0.5, 0.1396], ["O", "1b", 0.1609, 0.5, 0.6277], ["O", "1b", 0.2815, 0.5, 0.8127], ["O", "1b", 0.2849, 0.5, 0.9603], ["O", "1b", 0.3417, 0.5, 0.4728], ["O", "1b", 0.3378, 0.5, 0.2998], ["O", "1b", 0.4857, 0.5, 0.616], ["O", "1b", 0.4875, 0.5, 0.1593], ["O", "1b", 0.5391, 0.5, 0.7669], ["O", "1b", 0.5402, 0.5, 1.0055], ["O", "1a", 0.5323, 0, 0.2704], ["O", "1b", 0.7017, 0.5, 0.8854], ["O", "1b", 0.7696, 0.5, 0.2683], ["O", "1b", 0.6092, 0.5, 0.3874], ["O", "1b", 0.774, 0.5, 0.5073], ["O", "1b", 0.8182, 0.5, 0.1158], ["O", "1b", 0.9563, 0.5, 0.8041], ["O", "1b", 0.9741, 0.5, 0.9768], ["O", "1b", 1.0226, 0.5, 0.3136], ["O", "1b", 1.0282, 0.5, 0.4635]], "relaxed_in": "r²SCAN", "before_relaxation": {"source": "a calculated one from the Materials Project", "space_group": "Pm", "cell": {"a": 9.057, "b": 3.9, "c": 17.083, "beta": 90.43}, "sites": [["Li", "1a", 0, 0, 0], ["Li", "1a", 0.0046, 0, 0.7327], ["Li", "1a", 0.0901, 0, 0.4923], ["Ta", "1b", 0.1027, 0.5, 0.36], ["Ta", "1b", 0.2388, 0.5, 0.672], ["Ta", "1b", 0.243, 0.5, 0.0557], ["Ta", "1b", 0.3566, 0.5, 0.8648], ["Ta", "1b", 0.4424, 0.5, 0.4829], ["Ta", "1b", 0.4547, 0.5, 0.248], ["Ta", "1b", 0.6441, 0.5, 0.7471], ["Ta", "1b", 0.649, 0.5, 0.9845], ["Ta", "1b", 0.7424, 0.5, 0.3666], ["Ta", "1b", 0.8517, 0.5, 0.5566], ["Ta", "1b", 0.867, 0.5, 0.171], ["Ta", "1b", 0.9907, 0.5, 0.8647], ["O", "1a", 0.1032, 0, 0.3714], ["O", "1a", 0.2096, 0, 0.6795], ["O", "1a", 0.2187, 0, 0.0533], ["O", "1a", 0.3437, 0, 0.8659], ["O", "1a", 0.454, 0, 0.4823], ["O", "1a", 0.6424, 0, 0.7447], ["O", "1a", 0.6435, 0, 0.9843], ["O", "1a", 0.7408, 0, 0.3629], ["O", "1a", 0.8756, 0, 0.1778], ["O", "1a", 0.886, 0, 0.5508], ["O", "1a", 0.994, 0, 0.8658], ["O", "1b", 0.0434, 0.5, 0.1051], ["O", "1b", 0.0469, 0.5, 0.6153], ["O", "1b", 0.1629, 0.5, 0.7891], ["O", "1b", 0.1653, 0.5, 0.9419], ["O", "1b", 0.2352, 0.5, 0.4528], ["O", "1b", 0.2533, 0.5, 0.2819], ["O", "1b", 0.3814, 0.5, 0.5921], ["O", "1b", 0.3873, 0.5, 0.1419], ["O", "1b", 0.4209, 0.5, 0.7471], ["O", "1b", 0.4237, 0.5, 0.9842], ["O", "1b", 0.5072, 0.5, 0.3626], ["O", "1b", 0.5848, 0.5, 0.8649], ["O", "1b", 0.6674, 0.5, 0.2448], ["O", "1b", 0.672, 0.5, 0.4822], ["O", "1b", 0.7124, 0.5, 0.6381], ["O", "1b", 0.7176, 0.5, 0.0917], ["O", "1b", 0.8576, 0.5, 0.7769], ["O", "1b", 0.8591, 0.5, 0.9527], ["O", "1b", 0.9265, 0.5, 0.2898], ["O", "1b", 0.9294, 0.5, 0.4399]]}}, "notes_on_the_results": {"notes": ["DFT reaches this structure both by itself and after a learned potential has taken the relaxation's first steps. No distortion of lower symmetry was looked for, except any that an order of spins or orbitals brings, so the crystal may be unstable against one.", "The states at the Fermi level are averaged over about 0.1 eV. The mesh of k-points doesn't resolve so few, so they and the Sommerfeld coefficient are only rough.", "Through its 4 O, each Li shares edges with 4 Ta, and corners with 2 Li (Li–O–Li 152 to 155°). Through its 4 to 7 O, each Ta shares edges with 0 to 2 Li and 1 to 5 Ta, and corners with 2 to 6 Ta.", "No lower state came from starting with parallel or opposed spins. The relaxation ended with a net 0.12 μB in its cell of 46 atoms, which counts as only a trace, so the final run had no spin."]}, "run_times": {"relaxation_and_ground_state": ["The learned potential PET-MAD, first guess at the structure, which DFT may not use (46 atoms): 19 s on 4 vCPUs (Intel Xeon).", "r²SCAN single point, 17 runs: from 17 s (46 atoms, 36 k-points, spin-polarised, light settings) to 66 s (46 atoms, 144 k-points) on 16 vCPUs (AMD EPYC), summing to 8.4 min.", "r²SCAN relaxation, 4 runs (46 atoms, spin-polarised): from 85 s (30 k-points, 11 steps) to 3.3 min (80 k-points, 8 steps) on 16 vCPUs (AMD EPYC), summing to 9.1 min.", "r²SCAN single point with band energies (46 atoms, 84 k-points, bands at 140 k-points): 2.2 min on 16 vCPUs (AMD EPYC).", "r²SCAN single point with density of states (46 atoms, 32 k-points, 256-point k-mesh for the density of states): 54 s on 16 vCPUs (AMD EPYC).", "r²SCAN+SOC single point with density of states (46 atoms, 32 k-points, 256-point k-mesh for the density of states): 3.2 min on 16 vCPUs (AMD EPYC).", "Together these used 6.3 vCPU-hours."]}}